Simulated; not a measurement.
{"formula": "PtS", "space_group": "P4_2/mmc", "property": "core-level shift in X-ray photoemission", "of": {"line": "S 2p", "reference": "2H-TaS₂, in space group 194"}, "method": {"name": "r²SCAN without spin–orbit coupling, with a core electron taken out of one atom in a supercell of 32 atoms, and the valence electrons relaxed (ΔSCF). Our own script subtracts the reference crystal's result", "program": "VASP 6.6.1, with our DFT code and pydefect 0.10.1 for a charged supercell's images", "known_error": "In our tests on 31 lines of mostly covalent crystals with a gap and no oxygen or halogen, it missed the measured shifts by 0.3 eV on average, usually too high, and by about 0.9 in diamond, AlN and ZnS, while in ionic oxides most shifts were about 1 eV too high."}, "notes": ["The hole leaves the supercell charged. The screening part includes a correction of +0.20 eV for its periodic images, with the electrons' permittivity of 11.0 to 16.4 that our DFT code gives in r²SCAN.", "Counted from the valence band's top, as the known error's measurements of such crystals are too, a shift tells as much of that top as of the atom's charge. Counted from the Fermi level, as most spectra are, the line would lie higher by up to that top's real distance from the conduction band. The top is r²SCAN's, whose error differs between kinds of state, so a small shift between two crystals with unlike tops may be the functional's.", "A positive shift is a higher binding energy than the reference's. The initial-state part is from the level's depth in the ground state, and the screening part is positive where the hole is screened less well than in the reference. Satellites, vibrations and surfaces are left out.", "The level's depth is from the crystal's own cell, and the screening part from two runs of the supercell with the same settings, with the hole and without. There the hole's atom is a species of its own, and the others may have softer PAW files.", "The reference was calculated at its measured structure."], "caution": "The crystal's structure or ground state is in some doubt; see the notes after the results.", "values": {"binding_energy_from_the_valence_band_top_eV": 162.44, "binding_energy_shift_eV": 1.63, "initial_state_part_eV": 1.47, "screening_part_eV": 0.16, "counted_from": "the valence band's top", "reference_counted_from": "the Fermi level"}, "structure": {"cell": {"a": 3.495, "c": 6.112}, "sites": [["Pt", "2c", 0, 0.5, 0], ["S", "2e", 0, 0, 0.25]], "relaxed_in": "r²SCAN", "starting_structure": "a measured one from the Crystallography Open Database"}, "ground_state": {"method": "r²SCAN", "program": "our DFT code", "energy_above_hull_meV_per_atom": 0, "magnetic_order": "none"}, "notes_on_the_results": {"notes": ["The remaining notes are on the crystal's structure and ground state.", "Learned potentials relaxed some other structures of this formula and put them higher, and DFT didn't calculate them, so one may still be lower.", "At its size, the gap in r²SCAN is typically 20 to 40% too narrow, by our tests, and can be under half the real one."]}, "run_times": {"this_property": ["Our DFT code, r²SCAN DFPT permittivity and Born charges with their ground state (4 atoms, 392 k-points, 2,028-point k-mesh for the density and further k-points of its own for the field's response): 29 s on 4 vCPUs (AMD EPYC).", "pydefect, image-charge correction: 2 s on 4 vCPUs (Intel Xeon).", "Its runs, timed or not, include those on its reference."]}}